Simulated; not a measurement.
{"formula": "Cu3Zn(OH)6Cl2", "space_group": "P-3m1", "property": "band gap and magnetic moments under pressure", "method": {"name": "r²SCAN+rVV10, from cells of slightly less and more volume with the shape and atoms relaxed, at 0 K", "program": "dft", "known_error": "In our tests of r²SCAN on nine mostly stiff crystals without moments, the gap's dE/d ln V was on average 1.0 eV from the measured one and its dE/dP 7 meV per GPa, though a soft crystal's error per GPa can be many times that, and those tests say nothing of a magnet's slopes."}, "notes": ["Its molecules, chains or layers are only weakly bound to one another, so the modulus, and any slope per GPa, is rough.", "The remaining notes are on the crystal's structure and ground state.", "Without a U, the gap in r²SCAN+rVV10 of a compound with moments on an open d shell can be several times too narrow.", "r²SCAN+rVV10 can choose the wrong magnetic order, or give one to a crystal that really has none."], "caution": "Some of these results are doubtful; see the notes after them.", "values": {"gap_slope_with_pressure_meV_per_GPa": 6.1, "gap_slope_with_log_volume_eV": -0.31, "least_direct_gap_slope_with_log_volume_eV": 0.22, "log_moment_slope_with_log_volume": 0.01, "hydrostatic_bulk_modulus_GPa": 50.1}, "structure": {"cell": {"a": 6.235, "c": 5.693}, "sites": [["Cu", "3e", 0.5, 0, 0], ["Zn", "1a", 0, 0, 0], ["O", "6i", 0.1769, 0.8231, 0.1566], ["H", "6i", 0.1979, 0.8021, 0.3232], ["Cl", "2d", "1/3", "2/3", 0.6292]], "relaxed_in": "r²SCAN+rVV10", "starting_structure": "a calculated one from the Open Quantum Materials Database"}, "ground_state": {"method": "r²SCAN+rVV10", "program": "dft", "energy_above_hull_meV_per_atom": 6, "band_gap_eV": 1.27, "magnetic_order": "ferromagnetic", "kind_of_order_is_decided_in_this_method": false}, "notes_on_the_results": {"notes": ["With 2% less and more volume (steps of 0.02 in ln V), and the shape and atoms relaxed, in the same magnetic order, the pressure changes by +1.05 and −0.95 GPa, which is a bulk modulus of 50.1 GPa. Each 1% of volume changes a by 0.21% and c by 0.59%.", "The r²SCAN+rVV10 gap changes by +6 meV when squeezed and by −6 meV when stretched, so dE/d ln V is −0.31 eV and dE/dP is 6.1 meV per GPa.", "The least direct gap changes by −6 meV when squeezed and by +2 meV when stretched, so its dE/d ln V is 0.22 eV and its dE/dP is −4.3 meV per GPa. The two sides differ, so that slope is rough.", "The integral of the spin density's size, which is 0.18 μB per atom, changes by −0.03% when squeezed and by +0.02% when stretched, so d ln m/d ln V is 0.01. The net moment doesn't change.", "A slope of under 1 eV in the volume is within the method's error, so even its sign is unsure.", "The remaining notes are on the crystal's structure and ground state.", "The crystal lies 6 meV per atom above another structure of this formula, a measured one (COD 9013943) in space group R-3m.", "The magnetic order is undecided, since the lowest states are too close to rank with confidence."]}, "run_times": {"this_property": ["r²SCAN+rVV10 relaxation in a fixed cell, 5 runs (18 atoms, 243 k-points, spin-polarised): from 11 s (1 step) to 19 s (5 steps) on 16 vCPUs (AMD EPYC), summing to 75 s.", "r²SCAN+rVV10 single point with band energies, 3 runs (18 atoms, 243 k-points, bands at 53 k-points, spin-polarised): 9 to 14 s each on 16 vCPUs (AMD EPYC), summing to 36 s.", "Together these used 30 vCPU-minutes."]}}